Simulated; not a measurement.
{"formula": "CrV(PO4)2F2", "space_group": "P-1", "property": "lattice thermal conductivity", "of": {"temperature_K": 300}, "method": {"name": "the phonons' Boltzmann equation with three-phonon, four-phonon and isotope scattering but none by spins, and wave-like tunnelling between branches, on forces from r²SCAN+U", "program": "The DFT code, phono3py 4.13 and FourPhonon 1.3, with our own scripts for the force constants", "known_error": "In our test of r²SCAN near 300 K on 44 crystals that are bonded in three dimensions, it lay typically 13% above single crystals' measured values and 50% above polycrystals', and one in ten was off by a factor of 2. None of those was a metal or a magnet, or held hydrogen."}, "notes": ["The crystal is taken as perfectly ordered, and any mixing of its elements on one kind of site, as in a solid solution, would usually lower the conductivity, and greatly if their masses differ widely.", "The conductivity is a mean over directions, for the perfect lattice as it is at 0 K, whether or not that survives to this temperature.", "The force constants were fitted to the forces in 138 randomly displaced supercells, with Born charges found by perturbation theory with PBEsol+U, on the crystal as relaxed in that, with a U of 2.8 eV on Cr and 2.4 eV on V.", "The forces are those of the ferromagnetic state that was calculated, at 0 K. Heat that the spins carry is left out, and so is their scattering of phonons. That scattering would lower the lattice's part, above all where the spins are disordered. In our test at 300 K, MnF₂, MnO and MnTe, and NiO and Fe₂O₃ with a U, came out at 0.7 to 1.4 times their measured conductivities, but Cr₂O₃ at 3.4 times.", "The strongest bonds set the cubic forces' share, which says little of a loosely held atom.", "The carriers' medians are weighted by the heat that each mode carries, and that of the free path needn't be the product of the other two. These medians follow whichever modes still carry the heat, so more scattering can raise them.", "Branches are counted from the lowest at each wavevector.", "The phonons' mesh has 567 wavevectors, and a listed mode's share of the heat is that of all its equivalent wavevectors together. The modes nearest Γ also stand for the longer waves that the mesh misses, so their shares, and those of the lowest frequencies, depend on the mesh.", "Tunnelling between branches is in the conductivity, and is left out of the shares of the heat and of the medians.", "An element's sites are numbered in the order in which the structure lists them.", "The heat capacity and the diffusivity too are the vibrations' alone.", "Wavevectors q are in the reciprocal axes of the conventional cell.", "The remaining notes are on the crystal's structure and ground state.", "In our tests on oxides, the gap in r²SCAN with a U missed measured ones by 0.5 eV on average, and was about as often too wide as too narrow.", "r²SCAN+U can choose the wrong magnetic order, or give one to a crystal that really has none."], "caution": "The crystal's structure or ground state is in some doubt; see the notes after the results.", "values": {"conductivity_W_per_m_K": 9.5, "conductivity_by_axis_W_per_m_K": {"a": 9.8, "b": 7.8, "c": 11}, "principal_conductivities_W_per_m_K": [6.6, 11, 11], "isotopically_pure_conductivity_W_per_m_K": 9.5, "conductivity_in_100_nm_grains_W_per_m_K": 6.8, "conductivity_by_axis_within_one_100_nm_grain_W_per_m_K": {"a": 7.5, "b": 5.3, "c": 7.7}, "frequency_below_which_heat_is_carried_in_100_nm_grains_cm-1": {"50%": 102, "90%": 337}, "percent_of_heat_by_the_lowest_three_branches_in_100_nm_grains": 63, "lattice_thermal_diffusivity_mm2_per_s": 4.0, "isochoric_heat_capacity_MJ_per_m3_K": 2.37, "heat_carriers": {"median_free_path_nm": 30, "median_speed_km_per_s": 3.7, "median_lifetime_ps": 7.8, "percent_of_heat_capacity_that_carries_half_the_heat": 1.6}, "frequency_below_which_heat_is_carried_cm-1": {"50%": 85, "90%": 285}, "percent_of_heat_by_frequency_cm-1": {"0 to 50": 20, "50 to 100": 41, "100 to 150": 16, "150 to 200": 7, "200 to 250": 4, "250 to 300": 3, "300 to 350": 3, "350 to 400": 2, "over 400": 4}, "percent_of_heat_by_branch": {"1": 22, "2": 32, "3": 19, "4": 4, "5": 3, "6": 2, "7 to 42": 18}, "modes_that_carry_the_most_heat": [{"branch": 3, "at": "q = (0, 0, 1/7)", "equivalent_wavevectors": 2, "frequency_cm-1": 52, "speed_km_per_s": 6.7, "lifetime_ps": 28, "percent_of_heat": 2.1}, {"branch": 2, "at": "q = (1/9, 0, −1/7)", "equivalent_wavevectors": 2, "frequency_cm-1": 38, "speed_km_per_s": 4.3, "lifetime_ps": 53, "percent_of_heat": 1.8}, {"branch": 3, "at": "q = (0, 1/9, 0)", "equivalent_wavevectors": 2, "frequency_cm-1": 48, "speed_km_per_s": 5.7, "lifetime_ps": 29, "percent_of_heat": 1.7}, {"branch": 2, "at": "q = (0, 1/9, −1/7)", "equivalent_wavevectors": 2, "frequency_cm-1": 32, "speed_km_per_s": 3.7, "lifetime_ps": 63, "percent_of_heat": 1.5}, {"branch": 2, "at": "q = (0, 1/9, 0)", "equivalent_wavevectors": 2, "frequency_cm-1": 36, "speed_km_per_s": 4.9, "lifetime_ps": 36, "percent_of_heat": 1.5}, {"branch": 2, "at": "q = (1/9, −1/9, 0)", "equivalent_wavevectors": 2, "frequency_cm-1": 39, "speed_km_per_s": 5.3, "lifetime_ps": 30, "percent_of_heat": 1.5}, {"branch": 2, "at": "q = (0, 0, 1/7)", "equivalent_wavevectors": 2, "frequency_cm-1": 39, "speed_km_per_s": 5.3, "lifetime_ps": 31, "percent_of_heat": 1.5}, {"branch": 2, "at": "q = (1/9, −1/9, 1/7)", "equivalent_wavevectors": 2, "frequency_cm-1": 59, "speed_km_per_s": 6.3, "lifetime_ps": 25, "percent_of_heat": 1.4}], "heat_capacity_weighted_anharmonic_linewidth_percent_of_frequency": 1.3, "cubic_forces_at_classical_thermal_displacements_percent_of_harmonic": 15, "four_phonon_percent_of_heat_carrying_phonons_scattering": 7, "tunnelling_percent_of_conductivity": 4}, "structure": {"cell": {"a": 5.024, "b": 5.155, "c": 7.194, "alpha": 110.24, "beta": 107.73, "gamma": 93.76}, "sites": [["Cr", "1a", 0, 0, 0], ["V", "1h", 0.5, 0.5, 0.5], ["P", "2i", 0.0838, 0.3736, 0.7486], ["O", "2i", 0.1484, 0.1385, 0.8236], ["O", "2i", 0.1646, 0.6648, 0.9207], ["O", "2i", 0.2471, 0.3665, 0.5943], ["O", "2i", 0.2399, 0.6855, 0.3858], ["F", "2i", 0.3539, 0.1865, 0.2428]], "relaxed_in": "r²SCAN+U (U = 1 eV on Cr and 1 eV on V)", "starting_structure": "a calculated one from the Materials Project"}, "ground_state": {"method": "r²SCAN+U", "program": "dft", "energy_above_hull_meV_per_atom": 49, "magnetic_order": "ferromagnetic", "kind_of_order_is_decided_in_this_method": false}, "notes_on_the_results": {"notes": ["The direction of the lowest principal value lies 30° from b.", "The conductivity would be 8% higher without four-phonon scattering, and 1% lower in the relaxation-time approximation.", "Our own correction for the longest sound waves, which phono3py's mesh samples poorly, gives 11% of the conductivity.", "The grains' walls are taken to scatter every phonon. The conductivity in grains includes 0.38 W/(m K) of tunnelling, which was calculated again with the walls' scattering added to the modes' widths. The values by axis within one grain include tunnelling.", "Tunnelling isn't calculated again for the mean values without four-phonon scattering and with one isotope of each element, but is held at 0.37 W/(m K).", "By the fitted force constants, the lowest optical mode at Γ is 124 cm⁻¹, with 59% of its kinetic energy on O (27% on O3 and 16% on O4), 23% on F and 18% on P; and the lowest mode of the waves that double the cell, at q = (1/2, 0, 1/2), is 69 cm⁻¹, with 36% of its kinetic energy on O (13% on O2 and 10% on O1), 25% on Cr, 17% on V, 11% on F and 10% on P. A mode can be low because its atoms are heavy, so these shares needn't show which atom is held most loosely.", "A separate calculation of its harmonic spectrum, by frozen waves, found no imaginary mode at its own wavevectors.", "The remaining notes are on the crystal's structure and ground state.", "The magnetic order is undecided, since the lowest states are too close to rank with confidence.", "The gap depends on the order: in r²SCAN+U and on the same k-points, another state, with opposed spins and no net moment, has a gap that is 0.09 eV wider."]}, "run_times": {"this_property": ["Drawing of randomly displaced supercells: 2 s on 4 vCPUs (AMD EPYC).", "r²SCAN+U single point, 146 runs (spin-polarised): from 16 s (70 atoms, 2×2×2 k-mesh) to 1.9 min (70 atoms, 16 k-points) on 16 vCPUs (AMD EPYC), summing to 78 min.", "PBEsol+U single point (14 atoms, 72 k-points, spin-polarised): 17 s on 4 vCPUs (AMD EPYC).", "PBEsol+U single point, 2 runs (14 atoms, spin-polarised): 18 s (280 k-points) and 19 s (320 k-points) on 16 vCPUs (AMD EPYC).", "PBEsol+U relaxation (14 atoms, 120 k-points, spin-polarised, 7 steps): 27 s on 16 vCPUs (AMD EPYC).", "PBEsol+U single point with band energies, 3 runs (14 atoms, 280 k-points, spin-polarised): from 18 s (bands at 59 k-points) to 31 s (bands at 430 k-points) on 16 vCPUs (AMD EPYC), summing to 68 s.", "PBEsol+U DFPT permittivity and Born charges with their ground state (14 atoms, 280 k-points, further k-points of its own for the field's response, spin-polarised): 2.3 min on 16 vCPUs (AMD EPYC).", "phono3py and FourPhonon, phonon Boltzmann transport with three-phonon scattering and randomly sampled four-phonon processes, after a fit of force constants to given forces (14 atoms, 567 three-phonon q-points): 10 min on 16 vCPUs (AMD EPYC).", "Together these used 25 vCPU-hours."]}}